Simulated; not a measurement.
{"formula": "C7H5NdO7S", "space_group": "P-1", "property": "relaxed structure and formation energy", "method": {"name": "r²SCAN+rVV10", "program": "our DFT code", "known_error": "On molecular and organic crystals with hydrogen in our tests, none with a Hubbard U, it put 14 formation energies 0.1 eV per atom below their measured enthalpies, and made volumes 5% too small, on average. Its competing phases and elements may have used any of our builds. Put on one zero, their energies agreed within 0.13 meV per atom in nine of ten, but about one magnetic run in fifty ended in another state."}, "notes": ["The hull is built from a list of measured and predicted phases of these elements, in the same method. Most of those were relaxed by a learned potential and then loosely by DFT, which in a few left the potential's cell as it was.", "The formation energy leaves out zero-point energy, which matters with so much hydrogen.", "An organic compound can lie far above the hull and still keep, since its bonds change only over high barriers.", "The groups are judged by their atoms' distances, and leave out bonds to metals.", "A label such as H1 counts that element's sites, in the structure's order.", "Our list of phases has no other structure of this formula, so none was compared.", "Nd is calculated as trivalent, with its 4f electrons held in the core, so their moment and levels are left out. Its PAW file is pslibrary's, regenerated with an added f projector that was set by agreement with VASP.", "Holding 4f in the core leaves false steps in formation energy from one lanthanide to the next. In our tests against measurement, and relative to La₂O₃, the sesquioxides in plain r²SCAN are bound too weakly by 0.4 eV for each Pr, 0.25 for Nd and 0.1 for Sm, and too strongly by up to 0.1 for Tb to Er and 0.2 for Tm. Gd's and Lu's, with 4f in the valence, are 0.15 and 0.2 too weak on that scale. The steps are smaller in alloys. The energy above the hull mostly cancels these steps. A frozen 4f shell overstates the lanthanides' contraction. In our r²SCAN tests against measured cells, insulators' volumes were typically 2% too large with Pr or Nd and 1 to 2% too small with Dy to Tm, against 0.5% too large with Y, La or Lu.", "The gap in r²SCAN+rVV10 is usually too narrow, but the 4f levels that are left out, above all Pr's and Tb's, can really lie inside a wide gap, and make the real one narrower still."], "structure": {"cell": {"a": 5.983, "b": 8.151, "c": 9.966, "alpha": 111.59, "beta": 95.44, "gamma": 93.06}, "sites": [["Nd", "2i", 0.2369, 0.3523, 0.0328], ["H", "2i", 0.33, 0.9323, 0.6093], ["H", "2i", 0.3387, 0.328, 0.4574], ["H", "2i", 0.3444, 0.8071, 0.3425], ["H", "2i", 0.3049, 0.7909, 0.9146], ["H", "2i", 0.4001, 0.9069, 0.073], ["C", "2i", 0.005, 0.1903, 0.4085], ["C", "2i", 0.0139, 0.6697, 0.2912], ["C", "2i", 0.1886, 0.8474, 0.5362], ["C", "2i", 0.1816, 0.3648, 0.6495], ["C", "2i", 0.188, 0.2986, 0.5002], ["C", "2i", 0.1973, 0.777, 0.3877], ["C", "2i", 0.3912, 0.455, 0.7441], ["O", "2i", 0.0202, 0.7677, 0.8399], ["O", "2i", 0.0267, 0.5998, 0.1487], ["O", "2i", 0.1401, 0.0558, 0.8416], ["O", "2i", 0.2625, 0.0542, 0.2092], ["O", "2i", 0.4375, 0.4205, 0.8596], ["O", "2i", 0.4373, 0.813, 0.986], ["O", "2i", 0.4725, 0.445, 0.2848], ["S", "2i", 0.0312, 0.0963, 0.2232]], "relaxed_in": "r²SCAN+rVV10", "before_relaxation": {"source": "a measured one from the Crystallography Open Database", "space_group": "P-1", "cell": {"a": 6.055, "b": 8.243, "c": 9.969, "alpha": 111.73, "beta": 94.98, "gamma": 93.81}, "sites": [["Nd", "2i", 0.2332, 0.3543, 0.0318], ["H", "2i", 0.3027, 0.919, 0.5985], ["H", "2i", 0.3168, 0.3233, 0.4604], ["H", "2i", 0.3227, 0.7973, 0.3515], ["H", "2i", 0.335, 0.799, 0.929], ["H", "2i", 0.409, 0.891, 0.06], ["C", "2i", 0.0098, 0.1901, 0.4078], ["C", "2i", 0.0105, 0.6685, 0.2922], ["C", "2i", 0.182, 0.8465, 0.5362], ["C", "2i", 0.1842, 0.3647, 0.6497], ["C", "2i", 0.1911, 0.2968, 0.4989], ["C", "2i", 0.193, 0.7748, 0.3881], ["C", "2i", 0.3936, 0.4545, 0.7445], ["O", "2i", 0.0144, 0.7715, 0.8413], ["O", "2i", 0.0233, 0.5957, 0.1471], ["O", "2i", 0.1324, 0.0559, 0.842], ["O", "2i", 0.2618, 0.0526, 0.2075], ["O", "2i", 0.4395, 0.4209, 0.8598], ["O", "2i", 0.4418, 0.8097, 0.9893], ["O", "2i", 0.4714, 0.4456, 0.2847], ["S", "2i", 0.0344, 0.0951, 0.2211]]}}, "values": {"formation_energy_eV_per_atom": -1.037, "energy_above_hull_meV_per_atom": 161, "band_gap_eV": 3.58, "gap_is_direct": false, "least_direct_gap_eV": 3.59, "density_g_per_cm3": 2.8, "volume_Å3_per_atom": 10.66, "magnetic_order_without_4f_moments": "none", "covalent_groups_of_non_metals_per_formula_unit": {"C7H3O6S": 1, "H2O": 1}, "dimensions_of_bonding": 3, "is_polar": false, "nearest_neighbours_Å": {"H–O": 0.97, "H–C": 1.08, "C–O": 1.25, "C–C": 1.38, "O–S": 1.45, "Nd–O": 2.4}, "neighbours": {"Nd": "8 O at 2.40 to 2.59 Å [1 more O at 3.49 Å]", "H1, H2 and H3": "1 C at 1.08 to 1.09 Å", "H4 and H5": "1 O at 0.97 to 0.98 Å, facing 1 O at 1.75 to 1.76 Å (O–H···O 160 to 165°)", "C1": "2 C at 1.39 Å (121° apart) and 1 S at 1.75 Å", "C2": "1 O at 1.33 Å and 2 C at 1.40 and 1.42 Å", "C3, C5 and C6": "1 H at 1.08 to 1.09 Å and 2 C at 1.38 to 1.40 Å (C–C–C 119 to 121°)", "C4": "3 C (1 at 1.39, 1 at 1.42 and 1 at 1.47 Å)", "C7": "2 O at 1.25 and 1.29 Å (119° apart) and 1 C at 1.47 Å", "O1 and O3": "1 S at 1.47 to 1.49 Å and 1 Nd at 2.46 Å", "O2 and O5": "1 C at 1.29 to 1.33 Å and 2 Nd at 2.40 to 2.48 Å", "O4": "1 S at 1.45 Å", "O6": "2 H at 0.97 and 0.98 Å (105° apart) and 1 Nd at 2.41 Å", "O7": "1 C at 1.25 Å and 1 Nd at 2.59 Å", "S": "3 O (1 at 1.45, 1 at 1.47 and 1 at 1.49 Å) and 1 C at 1.75 Å"}, "shortest_distances_of_other_pairs_Å": {"Nd–Nd": 3.97}, "lowest_mixture_of_other_formulas": [{"formula": "Nd2(SO4)3·8H2O", "space_group": "C2/c", "share_of_atoms": 0.391, "formation_energy_eV_per_atom": -1.618, "structure_is_from": "the Materials Project"}, {"formula": "C", "share_of_atoms": 0.305}, {"formula": "Nd(CO3)(OH)", "space_group": "P2_12_12_1", "share_of_atoms": 0.2, "formation_energy_eV_per_atom": -2.371, "structure_is_from": "the Materials Project"}, {"formula": "H2O", "space_group": "R-3", "share_of_atoms": 0.086, "formation_energy_eV_per_atom": -1.067, "structure_is_from": "the Materials Project"}, {"formula": "S", "share_of_atoms": 0.019}], "energy_above_that_mixture_meV_per_atom": 161}, "measured": ["Measured at an unlisted temperature: a = 6.055 Å, b = 8.243 Å, c = 9.969 Å, α = 111.73°, β = 94.98° and γ = 93.81° (Wang et al., Acta Crystallographica C, 2004; COD 2014501). The relaxed volume is 2.2% smaller. In the measured cell, the relaxed fractional coordinates put every atom but H within 0.06 Å of its measured place, and every H within 0.22 Å. A measured place of H is often rough, above all where it was found with X-rays, which hardly see H and put it too near the atom that it is bonded to.", "Measured: volume 10.90 Å³/atom (293 K, diffraction)."], "notes_on_the_results": {"notes": ["DFT reaches this structure both by itself and after a learned potential has taken the relaxation's first steps. No distortion of lower symmetry was looked for, except any that an order of spins or orbitals brings, so the crystal may be unstable against one.", "Through its 8 O, Nd shares edges with 2 Nd, and corners with 2 S. Through its 3 O, S shares corners with 2 Nd. That count leaves out C.", "The formation energy is relative to double hcp Nd, H₂ molecules, graphite, O₂ molecules and orthorhombic S₈.", "No moments survive from a start with parallel spins.", "The band gap is indirect, from the zone-boundary point k = (0.5, 0, −0.5) to a point near k = (−0.26, 0.01, 0.51). At their nearest, the two edges' k-points lie 0.26 Å⁻¹ apart. The least direct gap lies at a point near k = (−0.38, 0.05, 0.53). Here k is in the reciprocal axes of the conventional cell."]}, "run_times": {"relaxation_and_ground_state": ["The learned potential PET-OMat, first guess at the structure, which DFT may not use (42 atoms): 24 s on 4 vCPUs (AMD EPYC).", "Our DFT code, r²SCAN+rVV10 single point, 3 runs (42 atoms): from 16 s to 21 s (both of those: 24 k-points, spin-polarised) on 16 vCPUs (AMD EPYC), summing to 56 s.", "Our DFT code, r²SCAN+rVV10 relaxation, 2 runs (42 atoms): 27 s (24 k-points, 11 steps) and 32 s (18 k-points, 9 steps) on 16 vCPUs (AMD EPYC).", "Our DFT code, r²SCAN+rVV10 single point with band energies, 3 runs (42 atoms, 24 k-points): from 12 s (bands at 38 k-points) to 23 s (bands at 118 k-points) on 16 vCPUs (AMD EPYC), summing to 48 s.", "Together these used 45 vCPU-minutes."]}}